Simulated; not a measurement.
{"material": "SrZrO₃/BiYO₃ on SrZrO₃(001)", "family": "junctions of perovskite oxides", "design": {"substrate": "SrZrO3", "face": "001", "first": "SrZrO3", "second": "BiYO3"}, "junction": "SrZrO₃/BiYO₃ on SrZrO₃(001)", "structure": "perovskite", "substrate": "SrZrO₃", "face": "(001)", "method": {"program": "dft", "version": "0.2.0 for most permittivities and relaxations of superlattices", "settings": "PAW at 520 eV. Each layer is relaxed in r²SCAN as a strained bulk crystal. Its band edges are those of a dielectric-dependent hybrid, which is PBE0 with its share of exact exchange set once to the inverse of the layer's electronic permittivity in r²SCAN. r²SCAN adds the shifts from a finer k-mesh and from spin–orbit coupling. The potentials at the atoms of an r²SCAN superlattice line up the two layers, whose middles are held while the interfaces relax, and the barriers are the mean of its two interfaces'."}, "check_against_measurements": {"summary": "The barrier for holes was compared with five measured junctions (Schafranek et al., 2011; Treske et al., 2015; Baniecki et al., 2017; Kim et al., 2019; Hoffmann et al., 2026), which are too few for a verdict. Two of the five are photoemission values that their authors think 0.3 and 0.4 eV too small, and two more junctions were left out since laboratories disagree. Its mean error was 0.58 eV in a value, more than the measured values' mean size of 0.34 eV, and 0.43 eV in a change between two junctions, which beats predicting no change (0.73 eV) only through one of the five. Two barriers calculated as 1.1 eV were measured as 0.16 and 0.30 eV, and one calculated as −0.54 eV as 0.15 eV. HSE06, which hadn't been chosen beforehand, did better on the same five, with 0.37 eV in a value and 0.16 eV in a change. The barrier for electrons did worse than predicting no change, with a mean error of 1.2 eV on six junctions, whose values were derived from valence offsets and gaps, or from tunnelling fits that their authors call underestimates (Kim et al., 2017 and 2019; Cho et al., 2021). Alloys and the gaps are unchecked.", "properties": {"barrier for holes": {"bar": "missed, with too few cases, an error in a change of 0.43 eV, against a bar of 0.35 and 0.73 for predicting no change, and an error in a value of 0.58 eV, against a bar of 0.17", "least_change_taken_as_resolved": "0.75 eV"}}, "failed": {"barrier for electrons": "an error in a change of 0.83 eV, against a bar of 0.13 and 0.27 for predicting no change"}}, "warnings": "An alloy is one small ordered cell, the interfaces are undoped, and the atoms don't vibrate. Whether a layer could be grown, or would relax its strain, separate or take another structure, is untested. Each bulk layer keeps a centre of inversion, so a ferroelectric is calculated unpolarised. The superlattice's free planes can polarise. In five junctions with a titanate, barring their moves in the plane changed the r²SCAN line-up by up to 0.05 eV. Relaxed in the DFT code's r²SCAN, eleven alloys' lattice constants lay from 0.1% below to 0.8% above the interpolated ones, so an alloy's strains can be out by that much. Two B cations in equal amounts are in rock-salt order, whose gap may be far from a random alloy's. The layers share an AO plane at one interface and a BO₂ plane at the other, and the barriers are the mean of the two. Those planes leave no charge even where the cations' valences differ, so any electron gas is left out.", "definitions": "The barrier for electrons is the second layer's conduction edge less the first's, and that for holes is the first's valence edge less the second's. Of the four methods, the last is the result, and the only one that the check against measurements speaks of. The substrate only sets the lattice in the plane. Strain is positive under tension, against a lattice that in an alloy is interpolated linearly between calculated ones.", "barriers_from_the_first_layer_into_the_second_eV": {"r²SCAN": {"electrons": -0.163, "holes": -0.983}, "HSE06": {"electrons": -0.29, "holes": -1.287}, "dielectric-dependent hybrid": {"electrons": -0.422, "holes": -1.485}, "that hybrid with spin–orbit coupling": {"electrons": -0.873, "holes": -1.46}}, "calculated_alignment": "straddling (type I)", "layers": [{"material": "SrZrO₃", "is_an_ordered_model_of_an_alloy": false, "strains_along_the_cell_vectors_in_the_plane_percent": [0.0, 0.0], "principal_strains_in_the_plane_percent": [0.0, 0.0], "strain_along_the_growth_percent": -0.1, "mean_bonds_A": {"Zr–O": 2.1}, "mean_B_O_B_angles_degrees": {"in the plane": 156.2, "across the plane": 155.5}, "electronic_permittivity_r2scan": 4.25, "share_of_exact_exchange": 0.236, "orbitals_of_the_edges_r2scan": {"valence": {"O 2p": 0.979, "Sr 5s": 0.009}, "conduction": {"O 2p": 0.024, "Zr 4d": 0.976}}, "gap_eV": {"r²SCAN": 4.283, "HSE06": 5.302, "dielectric-dependent hybrid": 5.932, "that hybrid with spin–orbit coupling": 5.925}, "structure_before_relaxing_A": {"symbols": ["O", "O", "O", "O", "O", "O", "O", "O", "O", "O", "O", "O", "Zr", "Zr", "Zr", "Zr", "Sr", "Sr", "Sr", "Sr"], "cell": [[5.812, 0.0, 0.0], [0.0, 5.812, 0.0], [0.0, 0.0, 8.22]], "positions": [[1.3077, 1.5983, -0.205485], [4.2137, 1.3077, 0.205485], [1.5983, 4.5043, -0.205485], [4.5043, 4.2137, 0.205485], [0.290621, 0.0, 2.055], [2.615379, 2.906, 2.055], [1.3077, 1.5983, 4.315485], [4.2137, 1.3077, 3.904515], [1.5983, 4.5043, 4.315485], [4.5043, 4.2137, 3.904515], [-0.290621, 0.0, 6.165], [3.196621, 2.906, 6.165], [0.0, 0.0, 0.0], [2.906, 2.906, 0.0], [0.0, 0.0, 4.11], [2.906, 2.906, 4.11], [2.906, 0.0, 2.055], [0.0, 2.906, 2.055], [2.906, 0.0, 6.165], [0.0, 2.906, 6.165]]}, "structure_after_relaxing_A": {"symbols": ["O", "O", "O", "O", "O", "O", "O", "O", "O", "O", "O", "O", "Zr", "Zr", "Zr", "Zr", "Sr", "Sr", "Sr", "Sr"], "cell": [[5.812, 0.0, 0.0], [0.0, 5.812, 0.0], [0.0, 0.0, 8.211578]], "positions": [[1.249176, 1.657868, 7.889033], [4.155176, 1.248132, 0.322545], [1.656824, 4.563868, 7.889033], [4.562824, 4.154132, 0.322545], [0.433001, 0.10454, 2.052894], [2.472999, 3.01054, 2.052894], [1.249176, 1.657868, 4.428333], [4.155176, 1.248132, 3.783244], [1.656824, 4.563868, 4.428333], [4.562824, 4.154132, 3.783244], [5.378999, -0.10454, 6.158683], [3.339001, 2.80146, 6.158683], [0.0, 0.0, 0.0], [2.906, 2.906, 0.0], [0.0, 0.0, 4.105789], [2.906, 2.906, 4.105789], [2.941757, -0.168638, 2.052894], [-0.035757, 2.737362, 2.052894], [2.870243, 0.168638, 6.158683], [0.035757, 3.074638, 6.158683]]}}, {"material": "BiYO₃", "is_an_ordered_model_of_an_alloy": false, "strains_along_the_cell_vectors_in_the_plane_percent": [-2.66, -2.66], "principal_strains_in_the_plane_percent": [-2.66, -2.66], "strain_along_the_growth_percent": 2.4, "mean_bonds_A": {"Y–O": 2.264}, "mean_B_O_B_angles_degrees": {"in the plane": 134.1, "across the plane": 136.1}, "electronic_permittivity_r2scan": 5.26, "share_of_exact_exchange": 0.19, "orbitals_of_the_edges_r2scan": {"valence": {"O 2p": 0.774, "Bi 6s": 0.202, "Bi 6p": 0.018}, "conduction": {"O 2s": 0.139, "O 2p": 0.145, "Y 4s": 0.008, "Y 5s": 0.033, "Y 4d": 0.158, "Bi 6p": 0.515}}, "gap_eV": {"r²SCAN": 3.137, "HSE06": 3.725, "dielectric-dependent hybrid": 4.025, "that hybrid with spin–orbit coupling": 3.593}, "structure_before_relaxing_A": {"symbols": ["O", "O", "O", "O", "O", "O", "O", "O", "O", "O", "O", "O", "Y", "Y", "Y", "Y", "Bi", "Bi", "Bi", "Bi"], "cell": [[5.812, 0.0, 0.0], [0.0, 5.812, 0.0], [0.0, 0.0, 8.581854]], "positions": [[1.3077, 1.5983, -0.214553], [4.2137, 1.3077, 0.214553], [1.5983, 4.5043, -0.214553], [4.5043, 4.2137, 0.214553], [0.290591, 0.0, 2.145463], [2.615409, 2.906, 2.145463], [1.3077, 1.5983, 4.50548], [4.2137, 1.3077, 4.076374], [1.5983, 4.5043, 4.50548], [4.5043, 4.2137, 4.076374], [-0.290591, 0.0, 6.43639], [3.196591, 2.906, 6.43639], [0.0, 0.0, 0.0], [2.906, 2.906, 0.0], [0.0, 0.0, 4.290927], [2.906, 2.906, 4.290927], [2.906, 0.0, 2.145463], [0.0, 2.906, 2.145463], [2.906, 0.0, 6.43639], [0.0, 2.906, 6.43639]]}, "structure_after_relaxing_A": {"symbols": ["O", "O", "O", "O", "O", "O", "O", "O", "O", "O", "O", "O", "Y", "Y", "Y", "Y", "Bi", "Bi", "Bi", "Bi"], "cell": [[5.812, 0.0, 0.0], [0.0, 5.812, 0.0], [0.0, 0.0, 8.646552]], "positions": [[0.997039, 1.875891, 8.038697], [3.903039, 1.030109, 0.607855], [1.908961, 4.781891, 8.038697], [4.814961, 3.936109, 0.607855], [0.834514, 0.248894, 2.161638], [2.071486, 3.154894, 2.161638], [0.997039, 1.875891, 4.931131], [3.903039, 1.030109, 3.715421], [1.908961, 4.781891, 4.931131], [4.814961, 3.936109, 3.715421], [4.977486, -0.248894, 6.484914], [3.740514, 2.657106, 6.484914], [-0.0, 0.0, -0.0], [2.906, 2.906, -0.0], [0.0, 0.0, 4.323276], [2.906, 2.906, 4.323276], [2.976687, -0.206823, 2.161638], [-0.070687, 2.699177, 2.161638], [2.835313, 0.206823, 6.484914], [0.070687, 3.112823, 6.484914]]}}], "superlattice": {"thicknesses_A": {"BiYO₃": 23.8, "SrZrO₃": 26.7}, "atoms_held": [1, 3, 6, 8, 11, 14, 17, 20, 23, 26, 29, 31, 34, 36, 39, 42, 45, 48, 51, 53, 56, 59, 63, 66, 70, 73, 76, 79, 82, 85, 89, 92, 95, 98, 102, 105, 108, 111, 115, 118], "structure_before_relaxing_A": {"symbols": ["O", "O", "O", "O", "O", "O", "O", "O", "O", "O", "O", "O", "O", "O", "O", "O", "O", "O", "O", "O", "O", "O", "O", "O", "O", "O", "O", "O", "O", "O", "O", "O", "O", "Y", "Y", "Y", "Y", "Y", "Y", "Y", "Y", "Y", "Y", "Y", "Bi", "Bi", "Bi", "Bi", "Bi", "Bi", "Bi", "Bi", "Bi", "Bi", "Bi", "O", "O", "O", "O", "O", "O", "O", "O", "O", "O", "O", "O", "O", "O", "O", "O", "O", "O", "O", "O", "O", "O", "O", "O", "O", "O", "O", "O", "O", "O", "O", "O", "O", "O", "O", "O", "O", "O", "O", "Zr", "Zr", "Zr", "Zr", "Zr", "Zr", "Zr", "Zr", "Zr", "Zr", "Zr", "Zr", "Zr", "Sr", "Sr", "Sr", "Sr", "Sr", "Sr", "Sr", "Sr", "Sr", "Sr", "Sr", "Sr", "Sr"], "cell": [[5.812, 0.0, 0.0], [0.0, 5.812, 0.0], [0.0, 0.0, 50.465646]], "positions": [[0.997039, 1.875891, 49.857792], [0.997039, 1.875891, 8.038697], [0.997039, 1.875891, 16.685249], [3.903039, 1.030109, 9.254407], [3.903039, 1.030109, 17.900959], [1.908961, 4.781891, 49.857792], [1.908961, 4.781891, 8.038697], [1.908961, 4.781891, 16.685249], [4.814961, 3.936109, 9.254407], [4.814961, 3.936109, 17.900959], [0.834514, 0.248894, 2.161638], [0.834514, 0.248894, 10.80819], [0.834514, 0.248894, 19.454742], [2.071486, 3.154894, 2.161638], [2.071486, 3.154894, 10.80819], [2.071486, 3.154894, 19.454742], [0.997039, 1.875891, 4.931131], [0.997039, 1.875891, 13.577683], [0.997039, 1.875891, 22.224235], [3.903039, 1.030109, 3.715421], [3.903039, 1.030109, 12.361973], [3.903039, 1.030109, 21.008525], [1.908961, 4.781891, 4.931131], [1.908961, 4.781891, 13.577683], [1.908961, 4.781891, 22.224235], [4.814961, 3.936109, 3.715421], [4.814961, 3.936109, 12.361973], [4.814961, 3.936109, 21.008525], [4.977486, 5.563106, 6.484914], [4.977486, 5.563106, 15.131466], [3.740514, 2.657106, 6.484914], [3.740514, 2.657106, 15.131466], [3.740514, 2.657106, 23.778018], [0.0, 0.0, -0.0], [0.0, 0.0, 8.646552], [0.0, 0.0, 17.293104], [2.906, 2.906, 8.646552], [2.906, 2.906, 17.293104], [0.0, 0.0, 4.323276], [0.0, 0.0, 12.969828], [0.0, 0.0, 21.61638], [2.906, 2.906, 4.323276], [2.906, 2.906, 12.969828], [2.906, 2.906, 21.61638], [2.976687, 5.605177, 2.161638], [2.976687, 5.605177, 10.80819], [2.976687, 5.605177, 19.454742], [5.741313, 2.699177, 2.161638], [5.741313, 2.699177, 10.80819], [5.741313, 2.699177, 19.454742], [2.835313, 0.206823, 6.484914], [2.835313, 0.206823, 15.131466], [0.070687, 3.112823, 6.484914], [0.070687, 3.112823, 15.131466], [0.070687, 3.112823, 23.778018], [1.249176, 1.657868, 25.508368], [1.249176, 1.657868, 33.719946], [1.249176, 1.657868, 41.931524], [4.155176, 1.248132, 26.153458], [4.155176, 1.248132, 34.365036], [4.155176, 1.248132, 42.576614], [4.155176, 1.248132, 0.322545], [1.656824, 4.563868, 25.508368], [1.656824, 4.563868, 33.719946], [1.656824, 4.563868, 41.931524], [4.562824, 4.154132, 26.153458], [4.562824, 4.154132, 34.365036], [4.562824, 4.154132, 42.576614], [4.562824, 4.154132, 0.322545], [0.433001, 0.10454, 27.883807], [0.433001, 0.10454, 36.095385], [0.433001, 0.10454, 44.306963], [2.472999, 3.01054, 27.883807], [2.472999, 3.01054, 36.095385], [2.472999, 3.01054, 44.306963], [1.249176, 1.657868, 30.259246], [1.249176, 1.657868, 38.470824], [1.249176, 1.657868, 46.682402], [4.155176, 1.248132, 29.614157], [4.155176, 1.248132, 37.825735], [4.155176, 1.248132, 46.037313], [1.656824, 4.563868, 30.259246], [1.656824, 4.563868, 38.470824], [1.656824, 4.563868, 46.682402], [4.562824, 4.154132, 29.614157], [4.562824, 4.154132, 37.825735], [4.562824, 4.154132, 46.037313], [5.378999, 5.70746, 23.778018], [5.378999, 5.70746, 31.989596], [5.378999, 5.70746, 40.201174], [5.378999, 5.70746, 48.412752], [3.339001, 2.80146, 31.989596], [3.339001, 2.80146, 40.201174], [3.339001, 2.80146, 48.412752], [0.0, 0.0, 25.830913], [0.0, 0.0, 34.042491], [0.0, 0.0, 42.254069], [2.906, 2.906, 25.830913], [2.906, 2.906, 34.042491], [2.906, 2.906, 42.254069], [2.906, 2.906, 0.0], [0.0, 0.0, 29.936702], [0.0, 0.0, 38.14828], [0.0, 0.0, 46.359858], [2.906, 2.906, 29.936702], [2.906, 2.906, 38.14828], [2.906, 2.906, 46.359858], [2.941757, 5.643362, 27.883807], [2.941757, 5.643362, 36.095385], [2.941757, 5.643362, 44.306963], [5.776243, 2.737362, 27.883807], [5.776243, 2.737362, 36.095385], [5.776243, 2.737362, 44.306963], [2.870243, 0.168638, 23.778018], [2.870243, 0.168638, 31.989596], [2.870243, 0.168638, 40.201174], [2.870243, 0.168638, 48.412752], [0.035757, 3.074638, 31.989596], [0.035757, 3.074638, 40.201174], [0.035757, 3.074638, 48.412752]]}, "structure_after_relaxing_A": {"symbols": ["O", "O", "O", "O", "O", "O", "O", "O", "O", "O", "O", "O", "O", "O", "O", "O", "O", "O", "O", "O", "O", "O", "O", "O", "O", "O", "O", "O", "O", "O", "O", "O", "O", "Y", "Y", "Y", "Y", "Y", "Y", "Y", "Y", "Y", "Y", "Y", "Bi", "Bi", "Bi", "Bi", "Bi", "Bi", "Bi", "Bi", "Bi", "Bi", "Bi", "O", "O", "O", "O", "O", "O", "O", "O", "O", "O", "O", "O", "O", "O", "O", "O", "O", "O", "O", "O", "O", "O", "O", "O", "O", "O", "O", "O", "O", "O", "O", "O", "O", "O", "O", "O", "O", "O", "O", "Zr", "Zr", "Zr", "Zr", "Zr", "Zr", "Zr", "Zr", "Zr", "Zr", "Zr", "Zr", "Zr", "Sr", "Sr", "Sr", "Sr", "Sr", "Sr", "Sr", "Sr", "Sr", "Sr", "Sr", "Sr", "Sr"], "cell": [[5.812, 0.0, 0.0], [0.0, 5.812, 0.0], [0.0, 0.0, 50.465646]], "positions": [[1.17798, 1.838216, 50.0943], [0.997039, 1.875891, 8.038697], [1.00588, 1.867591, 16.67745], [3.903039, 1.030109, 9.254407], [3.914066, 1.042519, 17.935346], [1.883139, 4.682088, 50.158249], [1.908961, 4.781891, 8.038697], [1.914459, 4.7848, 16.690658], [4.814961, 3.936109, 9.254407], [4.834682, 3.920081, 17.894797], [0.820078, 0.261108, 2.22888], [0.834514, 0.248894, 10.80819], [0.824458, 0.234659, 19.458368], [2.140368, 3.131488, 2.129221], [2.071486, 3.154894, 10.80819], [2.049145, 3.155507, 19.441083], [1.016665, 1.870683, 4.934695], [0.997039, 1.875891, 13.577683], [1.062399, 1.761134, 22.291294], [3.938245, 1.050818, 3.659493], [3.903039, 1.030109, 12.361973], [3.742284, 0.901594, 21.157296], [1.92211, 4.778705, 4.924699], [1.908961, 4.781891, 13.577683], [1.559897, 4.493886, 22.368194], [4.830212, 3.93175, 3.674838], [4.814961, 3.936109, 12.361973], [4.768343, 3.90325, 21.016828], [4.969449, 5.560685, 6.492237], [4.977486, 5.563106, 15.131466], [3.752104, 2.652103, 6.478374], [3.740514, 2.657106, 15.131466], [3.531649, 2.750876, 23.811057], [0.032078, 0.012912, 0.06146], [0.0, 0.0, 8.646552], [0.000653, 0.000608, 17.298098], [2.906, 2.906, 8.646552], [2.905944, 2.904714, 17.292079], [-0.010871, -0.0022, 4.337153], [0.0, 0.0, 12.969828], [-0.039458, -0.001169, 21.644511], [2.927269, 2.905057, 4.306945], [2.906, 2.906, 12.969828], [2.870178, 2.897893, 21.64261], [2.951706, 5.631261, 2.099529], [2.976687, 5.605177, 10.80819], [2.955083, 5.596571, 19.455923], [5.745373, 2.703132, 2.107815], [5.741313, 2.699177, 10.80819], [5.736462, 2.70888, 19.463861], [2.828003, 0.206248, 6.482079], [2.835313, 0.206823, 15.131466], [0.082794, 3.107371, 6.477568], [0.070687, 3.112823, 15.131466], [0.207844, 3.179525, 23.744945], [1.228999, 1.684672, 25.418675], [1.249176, 1.657868, 33.719946], [1.247709, 1.662622, 41.93518], [4.14266, 1.26618, 26.232045], [4.155176, 1.248132, 34.365036], [4.152823, 1.252212, 42.576108], [3.898098, 1.138425, 0.554383], [1.607767, 4.536034, 25.482397], [1.656824, 4.563868, 33.719946], [1.656679, 4.566704, 41.936766], [4.504312, 4.211331, 26.287258], [4.562824, 4.154132, 34.365036], [4.559785, 4.157452, 42.575263], [4.707956, 3.917042, 0.528517], [0.448754, 0.137241, 27.875951], [0.433001, 0.10454, 36.095385], [0.428945, 0.110056, 44.303916], [2.457476, 2.989953, 27.881682], [2.472999, 3.01054, 36.095385], [2.474648, 3.012225, 44.314583], [1.250344, 1.660781, 30.268157], [1.249176, 1.657868, 38.470824], [1.257223, 1.664439, 46.683253], [4.158402, 1.250689, 29.630004], [4.155176, 1.248132, 37.825735], [4.155565, 1.266635, 46.036948], [1.663099, 4.570511, 30.245301], [1.656824, 4.563868, 38.470824], [1.656351, 4.568125, 46.682442], [4.564139, 4.157213, 29.618532], [4.562824, 4.154132, 37.825735], [4.55809, 4.158307, 46.022537], [5.209335, 5.600534, 23.832607], [5.385435, 5.706292, 31.988965], [5.378999, 5.70746, 40.201174], [5.333685, 5.672342, 48.381141], [3.335699, 2.806823, 31.990718], [3.339001, 2.80146, 40.201174], [3.365715, 2.787344, 48.45909], [-0.063478, 0.016627, 25.815249], [0.0, 0.0, 34.042491], [-0.001611, 0.003047, 42.25573], [2.96473, 2.92722, 25.825787], [2.906, 2.906, 34.042491], [2.905903, 2.909375, 42.251809], [2.829739, 2.927251, 0.019071], [0.003176, 0.003746, 29.929764], [0.0, 0.0, 38.14828], [-0.011014, 0.015, 46.370385], [2.904916, 2.905316, 29.932341], [2.906, 2.906, 38.14828], [2.907313, 2.924453, 46.358754], [2.93019, 5.644382, 27.926657], [2.941757, 5.643362, 36.095385], [2.935211, 5.654079, 44.302091], [5.786442, 2.742049, 27.900541], [5.776243, 2.737362, 36.095385], [5.776788, 2.743257, 44.298166], [2.792867, 0.23147, 23.80507], [2.873311, 0.168327, 31.989098], [2.870243, 0.168638, 40.201174], [2.865908, 0.219095, 48.367652], [0.032631, 3.075531, 31.990211], [0.035757, 3.074638, 40.201174], [0.021035, 3.118846, 48.355282]]}}, "run_times": ["r²SCAN relaxation of a strained layer in the DFT code, 4 runs (20 atoms): 36 to 67 s each on 16 vCPUs (AMD EPYC, Intel Xeon).", "r²SCAN bands and permittivity of a strained layer in the DFT code, 2 runs (20 atoms): 98 to 101 s each on 16 vCPUs (AMD EPYC, Intel Xeon).", "r²SCAN, HSE06, dielectric-dependent hybrid and spin–orbit levels of a strained layer in the DFT code, 2 runs (20 atoms): 152 to 235 s each on 16 vCPUs (AMD EPYC, Intel Xeon).", "r²SCAN relaxation of the superlattice (120 atoms): 190 s on 16 vCPUs (AMD EPYC)."]}